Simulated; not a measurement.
{"formula": "Sc2Zn3In3", "space_group": "P-6m2", "property": "electric field gradients and quadrupole couplings", "method": {"name": "r²SCAN", "program": "dft", "known_error": "In our tests on 74 crystals, 83 quadrupole couplings of various elements lay typically 10% from the measured ones, and within 25% four times in five, though small ones can be far off."}, "notes": ["The gradients are for atoms at rest. Vzz is the tensor's principal value of largest size. A coupling is the size of eQVzz/h, for the isotope's tabulated quadrupole moment Q (Stone, IAEA, INDC(NDS)-0833, 2021). A site's number counts its element's sites in the structure's order.", "Spin–orbit coupling is left out, which can move the gradients at and beside In. In our tests it moved some heavy elements' by next to nothing, and Bi's in Bi₂Se₃ by over half."], "caution": "Some of these results are doubtful; see the notes after them.", "structure": {"cell": {"a": 6.242, "c": 4.622}, "sites": [["Sc", "1a", 0, 0, 0], ["Sc", "1d", "1/3", "2/3", 0.5], ["Zn", "3j", 0.4901, 0.5099, 0], ["In", "3k", 0.8275, 0.1725, 0.5]], "relaxed_in": "r²SCAN", "starting_structure": "a calculated one from the Open Quantum Materials Database"}, "values": {"sites": {"Sc1": {"Vzz_1e21_V_per_m2": 0.57, "asymmetry": 0.0, "isotope": "45Sc", "quadrupole_coupling_size_MHz": 3.03, "highest_NQR_line_MHz": 0.65}, "Sc2": {"Vzz_1e21_V_per_m2": -0.72, "asymmetry": 0.0, "isotope": "45Sc", "quadrupole_coupling_size_MHz": 3.81, "highest_NQR_line_MHz": 0.816}, "Zn": {"Vzz_1e21_V_per_m2": 3.31, "asymmetry": 0.35, "isotope": "67Zn", "quadrupole_coupling_size_MHz": 9.77, "highest_NQR_line_MHz": 2.87}, "In": {"Vzz_1e21_V_per_m2": 8.56, "asymmetry": 0.35, "Vzz_axis": "at right angles to c", "isotope": "115In", "quadrupole_coupling_size_MHz": 160, "highest_NQR_line_MHz": 26.4}}}, "ground_state": {"method": "r²SCAN", "program": "dft", "energy_above_hull_meV_per_atom": 92, "magnetic_order": "none"}, "notes_on_the_results": {"notes": ["By Löwdin's projections, In's p orbital along the axis of Vzz holds 0.70 electrons, and the two across it 1.01 each on average. These counts move charge from anions to cations, so they compare only between sites with like neighbours, and to about 0.03 electron. In our tests such counts followed large changes of a gradient, but not always those of about 10%.", "At Sc1, Sc2 and Zn, a coarser mesh of k-points may change the gradient by up to a quarter, or by 0.04 × 10²¹ V/m² where it is small."]}, "run_times": {"this_property": ["r²SCAN single point with electric field gradients (8 atoms, 3,042 k-points): 30 s on 16 vCPUs (Intel Xeon).", "r²SCAN single point with electric field gradients (8 atoms, 1,400 k-points): 72 s on 4 vCPUs (Intel Xeon).", "r²SCAN single point (8 atoms, 704 k-points): 22 s on 4 vCPUs (Intel Xeon).", "Together these used 14 vCPU-minutes."]}}